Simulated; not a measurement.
{"formula": "Sr2Ca(AsO4)2", "space_group": "R-3m", "property": "infrared spectrum", "method": {"name": "r²SCAN, from the harmonic vibrations at Γ and the Born charges", "program": "dft", "known_error": "In our tests of r²SCAN on 200 measured infrared and Raman lines of 41 crystals, half of the frequencies were within 1.6% and nine in ten within 7%, soft ones worst, but no intensity was compared with a measurement."}, "notes": ["By symmetry, the optical modes are 5A1g + 6Eg, seen in Raman spectra alone; 5A2u + 6Eu, seen in infrared spectra alone; and A1u + A2g, seen in neither.", "Only a few kinds of bond are examined in naming a mode's motion, so it may also stretch others.", "The lines are at their harmonic, transverse frequencies, and a negative one is imaginary. Stability away from Γ wasn't calculated. Intensities are areas, averaged over directions and for a mole of the formula as it's written. A relative one has the largest as 100, and is null where symmetry forbids the line. Brackets give the direction of the field that is absorbed. Only the main shares of the kinetic energy are given.", "The remaining notes are on the crystal's structure and ground state.", "The gap in r²SCAN is typically 20 to 30% too narrow, by our tests."], "caution": "Some of these results are doubtful; see the notes after them.", "values": {"infrared_active_lines": 11, "strongest_line_cm-1": null, "as_calculated_for_the_unstable_structure": {"strongest_line_cm-1": 802, "its_intensity_km_per_mol": 2229, "total_intensity_km_per_mol": 6964, "highest_polar_longitudinal_frequency_cm-1": 978, "lines": [{"frequency_cm-1": -55, "symmetry": "Eu (⊥ c)", "relative_intensity": 26, "raman_active": false, "kinetic_energy": "O 54%, Ca 46%"}, {"frequency_cm-1": 76, "symmetry": "A2g", "relative_intensity": null, "raman_active": false, "kinetic_energy": "O 100%", "motion": "turns AsO₄ groups"}, {"frequency_cm-1": 99, "symmetry": "Eu (⊥ c)", "relative_intensity": 26, "raman_active": false, "kinetic_energy": "Sr 63%, O 20%"}, {"frequency_cm-1": 119, "symmetry": "A1u", "relative_intensity": null, "raman_active": false, "kinetic_energy": "O 100%", "motion": "turns AsO₄ groups"}, {"frequency_cm-1": 123, "symmetry": "Eg", "relative_intensity": null, "raman_active": true, "kinetic_energy": "Sr 64%, O 20%, As 16%"}, {"frequency_cm-1": 132, "symmetry": "A1g", "relative_intensity": null, "raman_active": true, "kinetic_energy": "Sr 61%, As 27%"}, {"frequency_cm-1": 135, "symmetry": "Eg", "relative_intensity": null, "raman_active": true, "kinetic_energy": "O 41%, As 38%, Sr 22%", "motion": "shifts AsO₄ groups"}, {"frequency_cm-1": 148, "symmetry": "Eg", "relative_intensity": null, "raman_active": true, "kinetic_energy": "O 85%", "motion": "turns AsO₄ groups"}, {"frequency_cm-1": 188, "symmetry": "A2u (∥ c)", "relative_intensity": 15, "raman_active": false, "kinetic_energy": "Ca 68%, As 18%"}, {"frequency_cm-1": 192, "symmetry": "Eu (⊥ c)", "relative_intensity": 16, "raman_active": false, "kinetic_energy": "O 60%, Ca 38%", "motion": "turns AsO₄ groups"}, {"frequency_cm-1": 221, "symmetry": "A1g", "relative_intensity": null, "raman_active": true, "kinetic_energy": "As 38%, Sr 38%, O 24%", "motion": "shifts AsO₄ groups"}, {"frequency_cm-1": 231, "symmetry": "A2u (∥ c)", "relative_intensity": 11, "raman_active": false, "kinetic_energy": "Sr 58%, Ca 22%"}, {"frequency_cm-1": 310, "symmetry": "Eg", "relative_intensity": null, "raman_active": true, "kinetic_energy": "O 99%", "motion": "bends AsO₄ groups"}, {"frequency_cm-1": 358, "symmetry": "Eu (⊥ c)", "relative_intensity": 7, "raman_active": false, "kinetic_energy": "O 86%", "motion": "bends AsO₄ groups"}, {"frequency_cm-1": 372, "symmetry": "Eu (⊥ c)", "relative_intensity": 22, "raman_active": false, "kinetic_energy": "O 75%, As 23%", "motion": "bends AsO₄ groups"}, {"frequency_cm-1": 379, "symmetry": "A2u (∥ c)", "relative_intensity": 29, "raman_active": false, "kinetic_energy": "O 70%, As 28%", "motion": "bends AsO₄ groups"}, {"frequency_cm-1": 398, "symmetry": "Eg", "relative_intensity": null, "raman_active": true, "kinetic_energy": "O 76%, As 24%", "motion": "bends AsO₄ groups"}, {"frequency_cm-1": 479, "symmetry": "A1g", "relative_intensity": null, "raman_active": true, "kinetic_energy": "O 84%, As 15%", "motion": "bends AsO₄ groups"}, {"frequency_cm-1": 799, "symmetry": "Eg", "relative_intensity": null, "raman_active": true, "kinetic_energy": "O 80%, As 20%", "motion": "stretches As–O antisymmetrically"}, {"frequency_cm-1": 802, "symmetry": "Eu (⊥ c)", "relative_intensity": 100, "raman_active": false, "kinetic_energy": "O 80%, As 20%", "motion": "stretches As–O antisymmetrically"}, {"frequency_cm-1": 827, "symmetry": "A2u (∥ c)", "relative_intensity": 20, "raman_active": false, "kinetic_energy": "O 94%", "motion": "stretches As–O"}, {"frequency_cm-1": 840, "symmetry": "A1g", "relative_intensity": null, "raman_active": true, "kinetic_energy": "O 93%", "motion": "stretches As–O"}, {"frequency_cm-1": 901, "symmetry": "A1g", "relative_intensity": null, "raman_active": true, "kinetic_energy": "O 88%", "motion": "stretches As–O"}, {"frequency_cm-1": 920, "symmetry": "A2u (∥ c)", "relative_intensity": 40, "raman_active": false, "kinetic_energy": "O 89%", "motion": "stretches As–O"}]}}, "structure": {"cell": {"a": 5.554, "c": 19.77}, "sites": [["Sr", "6c", 0, 0, 0.2015], ["Ca", "3a", 0, 0, 0], ["As", "6c", 0, 0, 0.4035], ["O", "6c", 0, 0, 0.3193], ["O", "18h", 0.1669, 0.8331, 0.0982]], "relaxed_in": "r²SCAN", "starting_structure": "a calculated one, made by putting other elements into a structure from the Materials Project or the Crystallography Open Database and relaxing it with the learned potential PET-OMat"}, "ground_state": {"method": "r²SCAN", "program": "dft", "energy_above_hull_meV_per_atom": 18, "magnetic_order": "none"}, "notes_on_the_results": {"notes": ["No line or strength counts as a value, since the structure is unstable.", "The Born charges, as means over directions and each element's atoms, are 2.69 for Sr, 2.54 for Ca, 3.30 for As and −1.82 for O. A line's dipole needn't follow from the mean Born charges, since their principal values run from −2.65 to −1.34 for O.", "An imaginary frequency means that in r²SCAN the crystal would distort along that vibration. Moving the atoms along the vibration at 55i cm⁻¹ would lower the space group to Cm or C2, or further, depending on how its components are combined."]}, "run_times": {"this_property": ["r²SCAN DFPT Γ-point phonons, permittivity and Born charges with their ground state (13 atoms, 4×4×4 k-mesh, further k-points of its own for the field's response): 28 s on 16 vCPUs (AMD EPYC)."]}}